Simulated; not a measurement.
{"formula": "FrCeCl5", "space_group": "Immm", "property": "effective masses", "method": {"name": "r²SCAN+U without spin–orbit coupling or phonons, as the bare bands' conductivity masses, averaged over each edge's carriers at 300 K", "program": "The DFT code and BoltzTraP2 26.3.1"}, "notes": ["A carrier's mass is the harmonic mean over directions.", "The distance to the next band is the least at one k-point, among the states within 0.1 eV of the edge.", "A density-of-states mass gives the effective density of states at 300 K, and can lie under the conductivity mass where a band isn't parabolic.", "Spin–orbit coupling on its heavy atoms can change the masses markedly.", "Values are capped at 50 mₑ. A heavier mass is only rough, and the interpolation's noise can make it far too light.", "Coordinates of k are in the reciprocal axes of the conventional cell.", "The remaining notes are on the crystal's structure and ground state.", "Nearly all the compounds of Fr from which the hull is built are copies of like elements' compounds, so a missing competing phase is likelier than usual.", "In our tests on UO₂, CeO₂ and CeF₃, the gap in r²SCAN+U was about 1 to 3 eV too narrow (against the measured gaps in Chen and Kaltsoyannis, J. Phys. Chem. C 126, 11426, 2022; Lukens et al., Chemical Science, 2023; and Itoh et al., Journal of Luminescence, 2009).", "With spin–orbit coupling a gap in r²SCAN+U is usually too narrow, so it needn't be nearer the real one than the gap without."], "caution": "Some of these results are doubtful; see the notes after them.", "values": {"electron_mass_mₑ": 49, "electron_masses_by_direction_mₑ": {"along a": 17, "along b": "over 50", "along c": "over 50"}, "electron_density_of_states_mass_mₑ": 41, "effective_density_of_conduction_states_at_300_K_per_cm3": 6.6e+21, "conduction_bottom_at": "zone-boundary point k = (0.5, 0, 0.5)", "distance_to_the_next_conduction_band_eV": 0.0, "hole_mass_mₑ": 5.5, "hole_masses_by_direction_mₑ": {"along b": 2.8, "along a": 5.8, "along c": "over 50"}, "hole_density_of_states_mass_mₑ": 8.7, "effective_density_of_valence_states_at_300_K_per_cm3": 6.4e+20, "valence_top_at": "zone-boundary point k = (0.5, 0, 0.5)", "distance_to_the_next_valence_band_eV": 0.14}, "structure": {"cell": {"a": 5.56, "b": 7.722, "c": 11.437}, "sites": [["Fr", "2a", 0, 0, 0], ["Ce", "2c", 0.5, 0.5, 0], ["Cl", "2d", 0.5, 0, 0.5], ["Cl", "8l", 0, 0.2435, 0.3464]], "relaxed_in": "r²SCAN+U (U = 1 eV on Ce)", "starting_structure": "a guess, made by putting other elements into another crystal's structure, with its cell estimated from like compounds, by learned potentials and a fit to DFT's volumes"}, "ground_state": {"method": "r²SCAN+U", "program": "dft", "energy_above_hull_meV_per_atom": 41, "magnetic_order": "none"}, "notes_on_the_results": {"notes": ["Electrons, whose edge lies at the zone-boundary point k = (0.5, 0, 0.5): 17.0 mₑ along a, 490 along b and 3800 along c, with a harmonic mean of 49.1. Their density-of-states mass, with all bands and valleys, is 41.2 mₑ. At the edge's own wavevector, the next band lies 0.01 eV higher. Among the states within 0.1 eV of the edge, that vertical distance falls to zero.", "Holes, whose edge lies at the zone-boundary point k = (0.5, 0, 0.5): 2.78 mₑ along b, 5.83 along a and 58 along c, with a harmonic mean of 5.47. Their density-of-states mass, with all bands and valleys, is 8.69 mₑ. At the edge's own wavevector, the next band lies 0.34 eV lower. Among the states within 0.1 eV of the edge, that vertical distance falls to about 0.14 eV.", "The conduction band may be cerium's 4f, which r²SCAN misplaces.", "The remaining notes are on the crystal's structure and ground state.", "The crystal's relaxation began in space group C2/c with 14 atoms in the primitive cell, and ended within 0.03 Å of the higher symmetry of space group Immm."], "on_the_method": {"known_error": "We have no test on bands as narrow as its electrons' and holes', whose masses depend strongly on the functional and the U, and whose real carriers often hop as small polarons."}}, "run_times": {"this_property": ["r²SCAN+U single point with band energies, 2 runs (7 atoms, 160 k-points): 42 s (bands at 2 k-points) and 50 s (bands at 48 k-points) on 4 vCPUs (Intel Xeon).", "r²SCAN+U single point with band energies, 3 runs (7 atoms, 160 k-points): from 22 s to 53 s (both of those: bands at 320 k-points) on 16 vCPUs (Intel Xeon), summing to 98 s.", "BoltzTraP2, band interpolation and Boltzmann transport (7 atoms, 12 bands, 273 irreducible k-points): 7 s on 4 vCPUs (Intel Xeon).", "Together these used 33 vCPU-minutes."]}}